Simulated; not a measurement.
{"formula": "Mn2Ge", "space_group": "P6_3/mmc", "property": "Bader charges", "method": {"name": "r²SCAN, with Bader's analysis of the density", "program": "our DFT code", "known_error": "In our tests on over 100 crystals, our DFT code's and VASP's mean charges of an element differed by 0.01 e in the median, and by about 0.3 e at most, in perchlorates, where our DFT code's match a calculation with all the electrons."}, "notes": ["Sites are numbered by element in the order of the structure's list, and are given only where an element's atoms differ by 0.05 e or more.", "A Bader charge is not an oxidation state: in a salt it's usually smaller, and in an alloy it also counts how the atoms share the space.", "Our own script averages the atoms' charges, and gives any maximum of the density on a bond between two like atoms of a non-metal or metalloid to those atoms.", "Electrons between the atoms, as in an electride, count as an atom's unless the density has a maximum there.", "The remaining notes are on the crystal's structure and ground state.", "A real form can lie above another if it is made at high pressure or temperature. DFT can also misrank two forms, as r²SCAN puts rutile above anatase, and hcp Co above bcc.", "A non-collinear magnetic order, of which none was calculated, may be lower.", "r²SCAN can give a metal moments that are too large, or that the real one lacks, and can choose the wrong order.", "r²SCAN's large moments on Mn made several metals' volumes over 5% too large in our tests."], "caution": "The crystal's structure or ground state is in some doubt; see the notes after the results.", "structure": {"cell": {"a": 4.325, "c": 5.344}, "sites": [["Mn", "2a", 0, 0, 0], ["Mn", "2c", "1/3", "2/3", 0.25], ["Ge", "2d", "1/3", "2/3", 0.75]], "relaxed_in": "r²SCAN", "starting_structure": "a calculated one from the Materials Project"}, "values": {"mean_charges_e": {"Mn": 0.43, "Ge": -0.85}, "charges_of_unlike_sites_e": {"Mn1": 0.49, "Mn2": 0.36}, "mean_basin_volumes_Å3": {"Mn": 12.4, "Ge": 18.5}}, "ground_state": {"method": "r²SCAN", "program": "our DFT code", "energy_above_hull_meV_per_atom": 29, "magnetic_order": "antiferromagnetic"}, "notes_on_the_results": {"notes": ["The remaining notes are on the crystal's structure and ground state.", "Another structure of this formula, one built by analogy with a form of Ni₂Ge, in space group Pnma, lies 15 meV per atom below the crystal.", "In its magnetic order, a distortion strains the crystal by up to 0.7% and shifts atoms by up to 0.04 Å, which is averaged out in the structure that is given."]}, "run_times": {"this_property": ["Our DFT code, r²SCAN single point with Bader charges (12 atoms, 504 k-points, spin-polarised): 30 s on 16 vCPUs (AMD EPYC)."]}}